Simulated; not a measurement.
{"material": "amorphous Hf₆₄La₃₆ oxynitride with 28% N", "family": "amorphous high-κ oxides", "design": {"base": "La", "second": "Hf", "second_percent": 64, "third": null, "third_percent": 0, "fourth": null, "fourth_percent": 0, "nitrogen": 28}, "nominal_atomic_percent": {"Hf": 24.65, "La": 13.86, "N": 17.22, "O": 44.27}, "method": "One cell of this glass, which learned potentials quenched from the melt and DFT then relaxed. One cell's values scatter about the glass's. Springs kept the hot anions from pairing. So fast a quench leaves more disorder than a real glass has, and the composition may really crystallise or unmix. VASP then calculated the cells in r²SCAN+rVV10 at one k-point, without spin. A learned potential proposes how the ions follow a strain or a field, and directions in which it slides are pinned. That can leave one cell's modulus a fifth too high. The moduli are Voigt's averages, an upper bound. Neighbours are counted within 1.32 times the cation's usual distance to its three nearest anions, and their means are over the cations. The mean bond length averages each kind of bond's median. The formation energy is from the elements' crystals and molecules, with no correction. The electrons' responses are plain r²SCAN's. The spectrum is of independent electrons on a finer mesh, with the empty bands raised by HSE06's shift. Tauc's line is fitted where α is 30,000 to 200,000 per cm, and no gap is given where it ends well below the cells' lowest transitions. The index is at 633 nm, from ε∞ in a finite field, with that spectrum's dispersion.", "check_against_measurements": {"summary": "Against measurements on dense films and bulk glasses of oxides and oxynitrides, this method's mean error, and its root-mean-square error in a change, were: density 1% low and 5% (45 cases); Young's modulus 18% low and 21% (29 cases); index 1% high and 3% (34 cases); dielectric constant κ 3% low and 37% (76 cases); Tauc gap 13% low and 23% (31 cases, and 1 with no value). Over amorphous materials of all sorts, they were 1% high and 2% for 50 bond lengths, and 1% high and 13% for 53 coordination numbers. No formation energy or thermal conductivity was compared.", "properties": {"density": {"bar": "met", "least_change_taken_as_resolved": "12%"}, "Young's modulus": {"bar": "missed, with an error in a change of 21% (23% among films), against a bar of 11% and 64% for predicting no change", "least_change_taken_as_resolved": "26%"}, "refractive index": {"bar": "missed, with an error in a change of 4.1% among films, against a bar of 3.5% and 19% for predicting no change", "least_change_taken_as_resolved": "7%"}, "dielectric constant κ": {"bar": "missed, with an error in a change of 37% (45% among films), against a bar of 15% and 90% for predicting no change", "least_change_taken_as_resolved": "57%"}, "Tauc gap": {"bar": "missed, with an error in a change of 23%, against a bar of 9% and 39% for predicting no change", "least_change_taken_as_resolved": "26%"}, "mean bond length": {"bar": "missed, with an error in a change of 2.7% among films, against a bar of 2% and 22% for predicting no change", "least_change_taken_as_resolved": "4%"}, "mean coordination number": {"bar": "missed, with an error in a change of 13% (15% among films), against a bar of 10% and 69% for predicting no change", "least_change_taken_as_resolved": "17%"}}}, "known_limit": "In the comparison with measurements, five of nine films with much La or Zr had a calculated κ of 1.6 to 1.8 times the measured one, though two of LaLuO₃ had a third too little. So a rise in κ that comes from adding either may not be real.", "atoms_in_the_cell": {"Hf": 24, "La": 15, "N": 17, "O": 45}, "density_g_per_cm3": 8.246, "youngs_modulus_gpa": 118.606, "mean_coordination": 6.308, "mean_bond_length_angstrom": 2.321, "formation_energy_ev_per_atom": -3.133, "bulk_modulus_gpa": 108.63, "shear_modulus_gpa": 44.994, "failures": [], "structure_from_the_learned_potential": {"cubic_cell_side_angstrom": 11.414, "positions_angstrom": {"Hf": [[3.877, 5.966, 9.064], [0.881, 0.545, 0.006], [8.403, 9.736, 2.064], [8.969, 7.111, 7.588], [3.397, 0.022, 1.856], [11.389, 1.783, 7.622], [0.606, 9.397, 2.077], [3.906, 8.956, 3.39], [6.362, 0.687, 2.118], [7.754, 1.859, 4.618], [2.661, 9.099, 10.789], [0.112, 3.093, 1.41], [0.983, 5.141, 6.293], [3.792, 6.301, 5.391], [4.238, 3.343, 3.806], [7.181, 8.678, 5.473], [6.828, 4.641, 9.963], [5.309, 2.58, 7.827], [7.533, 0.366, 7.55], [7.207, 5.303, 4.431], [7.449, 3.654, 1.393], [4.984, 8.895, 7.762], [3.856, 3.049, 0.24], [10.428, 3.467, 4.278]], "La": [[10.837, 9.659, 9.171], [9.081, 1.69, 10.382], [9.829, 10.76, 5.299], [1.055, 4.175, 9.829], [10.503, 7.441, 4.64], [5.078, 6.046, 1.268], [1.754, 9.051, 6.414], [1.802, 5.736, 2.855], [8.811, 3.738, 7.316], [2.874, 0.461, 8.51], [5.732, 0.29, 10.445], [4.852, 0.1, 5.32], [7.226, 8.558, 10.37], [1.276, 0.894, 4.392], [9.567, 6.044, 1.082]], "N": [[5.79, 4.016, 0.246], [7.227, 5.494, 2.438], [1.742, 6.934, 5.41], [1.73, 2.382, 0.186], [2.825, 9.194, 1.618], [11.383, 3.222, 6.164], [4.694, 1.259, 0.976], [8.484, 4.421, 11.204], [7.47, 10.681, 5.895], [3.664, 4.154, 2.102], [5.027, 10.631, 2.912], [6.218, 2.398, 3.384], [3.944, 6.89, 3.422], [6.882, 2.053, 6.447], [8.106, 6.786, 5.607], [8.485, 3.788, 4.874], [4.049, 7.218, 7.365]], "O": [[0.767, 0.093, 6.654], [2.876, 11.195, 11.02], [7.024, 8.441, 7.605], [5.24, 8.7, 5.234], [5.328, 4.837, 4.993], [0.696, 9.566, 11.326], [5.567, 0.326, 8.099], [10.596, 5.971, 7.036], [4.762, 9.414, 9.721], [7.971, 10.996, 9.457], [9.485, 0.921, 7.373], [2.095, 5.295, 7.992], [0.318, 4.949, 0.71], [9.951, 1.462, 4.416], [1.649, 2.349, 8.486], [3.725, 10.227, 6.989], [3.38, 1.447, 3.642], [10.407, 3.069, 8.95], [0.049, 7.476, 2.369], [0.794, 2.925, 3.229], [4.378, 2.063, 9.639], [9.282, 7.949, 9.446], [3.082, 7.207, 10.487], [8.57, 8.9, 3.924], [10.232, 8.781, 6.844], [5.826, 6.485, 10.231], [5.226, 4.515, 8.387], [10.203, 10.148, 1.589], [2.755, 4.505, 4.965], [7.2, 2.691, 9.063], [3.229, 4.586, 10.457], [8.251, 8.033, 0.949], [1.288, 0.072, 2.066], [8.033, 5.571, 8.453], [7.515, 1.687, 0.715], [1.764, 9.448, 8.892], [9.711, 3.733, 2.259], [3.907, 1.87, 6.586], [11.292, 5.315, 4.298], [10.609, 1.473, 0.684], [11.359, 0.451, 9.615], [7.969, 0.09, 3.241], [2.782, 10.167, 4.518], [6.989, 10.43, 0.77], [0.159, 9.673, 4.125]]}}, "structure_relaxed_by_dft": {"cubic_cell_side_angstrom": 11.384, "positions_angstrom": {"Hf": [[3.904, 5.981, 9.036], [0.852, 0.513, 0.033], [8.337, 9.682, 2.073], [8.955, 7.064, 7.595], [3.376, 0.033, 1.851], [11.369, 1.787, 7.601], [0.577, 9.346, 2.082], [3.866, 8.938, 3.408], [6.344, 0.679, 2.096], [7.736, 1.814, 4.616], [2.608, 9.054, 10.749], [0.145, 3.117, 1.365], [0.985, 5.089, 6.233], [3.791, 6.221, 5.439], [4.209, 3.33, 3.807], [7.195, 8.703, 5.511], [6.786, 4.606, 9.93], [5.274, 2.588, 7.776], [7.517, 0.353, 7.549], [7.168, 5.259, 4.465], [7.49, 3.623, 1.407], [4.959, 8.935, 7.716], [3.854, 3.076, 0.258], [10.401, 3.447, 4.226]], "La": [[10.751, 9.663, 9.142], [9.07, 1.715, 10.321], [9.847, 10.732, 5.265], [1.086, 4.211, 9.758], [10.438, 7.376, 4.624], [5.177, 6.077, 1.337], [1.709, 9.012, 6.4], [1.822, 5.782, 2.844], [8.793, 3.719, 7.287], [2.837, 0.46, 8.543], [5.73, 0.325, 10.406], [4.835, 0.096, 5.328], [7.188, 8.549, 10.343], [1.304, 0.923, 4.402], [9.565, 6.058, 1.014]], "N": [[5.803, 4.033, 0.287], [7.261, 5.46, 2.47], [1.759, 6.901, 5.329], [1.747, 2.355, 0.177], [2.742, 9.082, 1.659], [11.37, 3.187, 6.103], [4.671, 1.261, 0.96], [8.475, 4.365, 11.14], [7.525, 10.726, 5.838], [3.656, 4.197, 2.106], [4.999, 10.571, 2.864], [6.204, 2.37, 3.385], [4.123, 6.889, 3.531], [6.862, 2.05, 6.442], [8.054, 6.753, 5.627], [8.473, 3.758, 4.864], [4.058, 7.237, 7.325]], "O": [[0.721, 0.09, 6.627], [2.866, 11.128, 11.023], [7.029, 8.488, 7.618], [5.26, 8.906, 5.328], [5.303, 4.729, 5.046], [0.656, 9.578, 11.307], [5.534, 0.259, 8.026], [10.564, 5.927, 7.006], [4.732, 9.386, 9.704], [7.995, 10.944, 9.446], [9.449, 0.972, 7.404], [2.12, 5.311, 7.911], [0.367, 4.975, 0.669], [9.921, 1.449, 4.355], [1.667, 2.372, 8.431], [3.618, 10.226, 7.012], [3.379, 1.433, 3.59], [10.415, 3.108, 8.913], [11.352, 7.424, 2.335], [0.809, 2.93, 3.184], [4.368, 2.061, 9.585], [9.272, 7.893, 9.466], [3.009, 7.163, 10.437], [8.542, 8.869, 3.936], [10.196, 8.747, 6.838], [5.788, 6.469, 10.181], [5.23, 4.518, 8.317], [10.133, 10.101, 1.601], [2.725, 4.447, 4.931], [7.136, 2.646, 9.051], [3.266, 4.545, 10.362], [8.114, 7.956, 0.984], [1.262, 0.038, 2.086], [8.02, 5.535, 8.451], [7.487, 1.666, 0.688], [1.705, 9.403, 8.882], [9.703, 3.764, 2.217], [3.874, 1.881, 6.523], [11.287, 5.283, 4.276], [10.585, 1.498, 0.665], [11.367, 0.475, 9.578], [7.934, 0.067, 3.215], [2.758, 10.193, 4.518], [6.938, 10.381, 0.753], [0.163, 9.568, 4.131]]}}, "run_times": ["melt and quench on the learned potential PET-MAD-S 1.6, 6 runs (99 to 104 atoms): 4,141 to 6,864 s each on 4 vCPUs (AMD EPYC, Intel Xeon).", "r²SCAN+rVV10 relaxation in VASP, 6 runs (99 to 104 atoms): 652 to 3,000 s each on 16 vCPUs (AMD EPYC, Intel Xeon).", "r²SCAN response to a field in VASP, 4 runs (99 to 104 atoms): 2,577 to 4,307 s each on 16 vCPUs (AMD EPYC, Intel Xeon).", "r²SCAN+rVV10 force constants in VASP, 4 runs (99 to 104 atoms): 826 to 1,450 s each on 16 vCPUs (AMD EPYC).", "r²SCAN+rVV10 elastic constants in VASP, 6 runs (99 to 104 atoms): 1,411 to 3,873 s each on 16 vCPUs (AMD EPYC, Intel Xeon).", "HSE06 levels in VASP, 4 runs (99 to 104 atoms): 346 to 534 s each on 16 vCPUs (AMD EPYC, Intel Xeon).", "r²SCAN optical spectrum in VASP, 4 runs (99 to 104 atoms): 839 to 1,991 s each on 16 vCPUs (AMD EPYC, Intel Xeon)."]}